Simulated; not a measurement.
{"formula": "MgCdTe2", "space_group": "Pmn2_1", "property": "band gap", "method": {"name": "HSE06, without phonons or spin–orbit coupling, but for the values that name the coupling", "program": "dft", "known_error": "In our tests on 150 semiconductors to which it gave 1 to 4 eV, HSE06 missed the measured gap by 0.3 eV on average, and was up to about 1 eV too narrow in ionic ones."}, "notes": ["The change that spin–orbit coupling makes to the gap is from HSE06 made self-consistent with it.", "In our tests on 16 gaps under 4 eV, HSE06 with the coupling was 0.2 eV narrower than measured on average, and it can be 1 eV narrower in an ionic crystal."], "structure": {"cell": {"a": 4.587, "b": 7.908, "c": 7.498}, "sites": [["Mg", "2a", 0, 0.0815, 0], ["Cd", "2a", 0, 0.4142, 0.4996], ["Te", "2a", 0, 0.0777, 0.372], ["Te", "2a", 0, 0.4134, 0.8768]], "relaxed_in": "r²SCAN+rVV10", "starting_structure": "a calculated one from the Alexandria database"}, "values": {"band_gap_eV": 2.35, "gap_type": "direct", "valence_top_at": "Γ", "conduction_bottom_at": "Γ", "least_direct_gap_eV": 2.35, "band_gap_with_spin_orbit_eV": 2.1, "least_direct_gap_with_spin_orbit_eV": 2.1}, "ground_state": {"method": "r²SCAN+rVV10", "program": "dft", "energy_above_hull_meV_per_atom": 3, "band_gap_eV": 2.01, "band_gap_with_spin_orbit_eV": 1.79, "magnetic_order": "none"}, "run_times": {"this_property": ["HSE06 single point with band energies (8 atoms, 45 k-points, bands at 4 k-points): 16 s on 16 vCPUs (AMD EPYC).", "HSE06 single point (8 atoms, 16 k-points): 10 s on 16 vCPUs (AMD EPYC).", "HSE06+SOC single point (8 atoms, 16 k-points): 50 s on 16 vCPUs (AMD EPYC).", "Together these used 20 vCPU-minutes."]}}